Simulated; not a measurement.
{"formula": "Cs3Y(PO4)2", "space_group": "P2_1", "property": "point defect", "of": {"defect": "Cs vacancy", "site": ["Cs", "2a", 0.0099, 0, 0.2952]}, "method": {"name": "r²SCAN supercell at one k-point, searched from several starting structures in PBEsol, corrected for its size, and set against HSE06's band edges", "program": "VASP 6.6.1, with our DFT code for the band edges and the permittivity, and pydefect 0.10.1 for the correction", "known_error": "This sort of defect wasn't checked systematically, but donors' levels deeper than 0.1 eV were 0.4 eV from measured ones on average, and anion vacancies' 0.6 eV, and localised holes were up to 0.8 eV too deep; formation energies were 0.5 eV off for Schottky and Frenkel pairs, nearly all in halides, and a like calculation of neutral oxygen vacancies was 0.8 eV off."}, "notes": ["The remaining notes are on the crystal's structure and ground state.", "The gap in r²SCAN is typically 20 to 30% too narrow, by our tests."], "caution": "Some of these results are doubtful; see the notes after them.", "values": {"host_band_gap_eV": 6.26, "stable_charges": [0, -1], "further_charges_may_be_stable": true, "transition_levels": [{"charges": "0/-1", "above_valence_band_eV": 1.53, "below_conduction_band_eV": 4.73, "kind": "hole localised at the defect"}], "formation_energy_with_fermi_level_at_valence_band_top_eV": {"0": 1.45, "-1": 2.98}, "formation_energy_with_fermi_level_in_mid_gap_eV": -0.15, "growth_for_these_energies": {"favours_the_defect": "most", "chemical_potentials_from_elements_at_0_K_eV": {"Cs": -2.9}, "in_equilibrium_with": ["O₂ gas at 1000 K and 1 bar", "solid CsYP₂O₇ from the Materials Project"]}, "opposite_growth": {"chemical_potentials_from_elements_at_0_K_eV": {"Cs": -0.72}, "in_equilibrium_with": ["solid Cs₃PO₄ from the Materials Project", "solid Cs₂P₃ from the Materials Project", "solid Y₂O₃ from the Materials Project"], "adds_to_formation_energy_eV": 2.18}, "unpaired_electrons": {"0": 1, "-1": 0}, "capture_of_a_carrier": {"charge_before": 0, "captures": "electron", "zero_phonon_line_eV": 4.73, "relaxation_energy_eV": 1.24, "mean_phonon_energy_meV": 74, "huang_rhys_factor": null, "classical_barrier_to_nonradiative_capture_eV": 2.46, "emission_peak_if_radiative_eV": 3.49, "emission_width_at_300_K_eV": 0.76}}, "structure": {"cell": {"a": 10.253, "b": 10.378, "c": 10.591, "beta": 107.64}, "sites": [["Cs", "2a", 0.0099, 0, 0.2952], ["Cs", "2a", 0.0315, 0.35, 0.1659], ["Cs", "2a", 0.2728, 0.0624, 0.0662], ["Cs", "2a", 0.2811, 0.4776, 0.5184], ["Cs", "2a", 0.332, 0.5965, 0.9572], ["Cs", "2a", 0.4768, 0.8974, 0.7207], ["Y", "2a", 0.1587, 0.1453, 0.6628], ["Y", "2a", 0.3428, 0.79, 0.3361], ["P", "2a", 0.0978, 0.6704, 0.1491], ["P", "2a", 0.1334, 0.7984, 0.5762], ["P", "2a", 0.3627, 0.1351, 0.4261], ["P", "2a", 0.3991, 0.2735, 0.8464], ["O", "2a", 0.0119, 0.2486, 0.4992], ["O", "2a", 0.0228, 0.1529, 0.7928], ["O", "2a", 0.0565, 0.616, 0.0089], ["O", "2a", 0.1149, 0.9369, 0.6248], ["O", "2a", 0.1422, 0.8146, 0.1547], ["O", "2a", 0.201, 0.7119, 0.6939], ["O", "2a", 0.2185, 0.8039, 0.4783], ["O", "2a", 0.2282, 0.6024, 0.2411], ["O", "2a", 0.2672, 0.3391, 0.7559], ["O", "2a", 0.2795, 0.1238, 0.5238], ["O", "2a", 0.2908, 0.2207, 0.3088], ["O", "2a", 0.3634, 0.1266, 0.8314], ["O", "2a", 0.3854, 0.9982, 0.3764], ["O", "2a", 0.434, 0.3152, 0.9904], ["O", "2a", 0.4785, 0.8002, 0.2072], ["O", "2a", 0.4942, 0.6908, 0.4988]], "relaxed_in": "r²SCAN", "starting_structure": "a measured one from the Crystallography Open Database"}, "ground_state": {"method": "r²SCAN", "program": "our DFT code", "energy_above_hull_meV_per_atom": 0, "magnetic_order": "none"}, "notes_on_the_results": {"notes": ["Charges from +1 to −1 were calculated, in a supercell of 56 atoms whose images lie 10.3 Å apart. There, at one mean-value k-point, away from Γ, VASP relaxed seven defect structures with PBEsol, and then, with r²SCAN, the best at each charge that the defect held. A relaxation stops, often at its first step in the second functional, once it is predicted to gain under 4 meV more in the first or 8 meV in the second, and that gain is counted. One that runs out of steps may have up to 50 meV left. The size correction (after Kumagai and Oba) uses a static permittivity of 7.4 to 8.8 by axis. Of three sites it is on the one that is lowest at a charge of −1, by 0.03 and 0.27 eV in PBEsol. Its other charges were started only there, and on another site its levels may differ. Of the six sites that Cs has, only three were calculated.", "Aligned by the mean electrostatic potential, HSE06's valence-band top lies 0.81 eV below r²SCAN's, and its conduction-band bottom 0.16 eV above r²SCAN's, whose gap is 5.28 eV with the supercell's settings. Unless it is said below, a deep level stays put while those edges move, so its depth changes by that edge's shift.", "At the level (0/−1) the hole is localised on a single O (one with 4 Cs and 1 P neighbours). Its energy is taken from the orbital that it empties, in the distorted cell with that orbital filled, since r²SCAN would spread it out, and moves with the valence-band top from r²SCAN to HSE06. It isn't known whether the defect can turn positive, since no starting structure put a second hole into the first one's distortion.", "At a charge of −1, its 10 nearest O (at first 3.00 to 3.65 Å away) move about 0.05 Å outwards, and its nearest P (at first 3.54 Å away) moves by under 0.05 Å on average. At a charge of 0 the defect has the localised hole. 64% of its orbital is on one O, with 25% on another O nearby. The first O's bond to P, of 1.52 Å, lengthens by 0.05 Å, and its 4 bonds to Cs, of 3.05 to 3.33 Å, lengthen by between 0.09 and 0.31 Å. The O moves 0.20 Å relative to those neighbours.", "At a charge of 0 the defect can capture an electron from the conduction-band bottom, which frees 4.73 eV. The atoms then move, by 6.6 amu^½ Å in mass-weighted distance, and give 1.24 eV to phonons, so the emission peaks at 3.49 eV. Of that relaxation, 0.42 eV is the correction for the cell's size, mostly for the ions' polarisation beyond it. The motion and its forces are only those within the cell. By the forces that set off that motion, the phonons' mean energy is 74 meV, and so the Huang–Rhys factor is 17. That makes the band 0.71 eV wide at half its height in the cold, and 0.76 eV at 300 K. The two states' parabolas cross 2.5 eV up, which is the classical barrier to capture without light. Any error in HSE06's gap passes into these energies. Stiff modes rule the phonons' mean energy, and far softer ones the atoms' motion, so that Huang–Rhys factor can't be trusted. The electron is taken from its band's edge, though by this method it first traps itself in this crystal, by 0.27 eV, which would lower the zero-phonon line by as much. In our tests in GaN, this method's emission peaks were 0.15 to 0.9 eV too low.", "By this method a hole also traps itself in the perfect crystal, by 1.05 eV, so no more than the rest of its depth binds it to the defect.", "O₂ is taken as no richer than at 1000 K and 1 bar, and all else is at 0 K. With the Fermi level less than 3.28 eV below the conduction-band bottom its energy is below zero, so it would form until it had pushed the Fermi level back.", "HSE06 often makes so wide a gap too narrow, by a few tenths of an eV or, in the widest, by over 2 eV, so levels may lie further from one edge or both than is given, and one just inside the true gap may be missed. The edges' error also passes into the formation energies of charged states, and of those with a shallow or localised carrier."]}, "run_times": {"this_property": ["Our DFT code, r²SCAN single point (56 atoms, 12 k-points): 16 s on 16 vCPUs (AMD EPYC).", "Our DFT code, HSE06 single point with band energies (56 atoms, 6 k-points, bands at 1 k-point): 6.7 min on 32 vCPUs (Intel Xeon).", "Our DFT code, r²SCAN single point with band energies (56 atoms, 3×3×3 k-mesh, bands at 4 k-points): 20 s on 16 vCPUs (AMD EPYC).", "Our DFT code, r²SCAN DFPT Γ-point phonons, permittivity and Born charges with their ground state (56 atoms, 12 k-points, further k-points of its own for the field's response): 5.5 min on 16 vCPUs (AMD EPYC).", "pydefect, finite-size charge corrections, 17 runs: 2 to 5 s each on 4 vCPUs, summing to 46 s.", "Its runs, timed or not, include those on the perfect crystal, and any on an element, but not those behind its hull of competing phases."]}}